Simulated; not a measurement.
{"formula": "Y3ScAl8", "space_group": "R3m", "property": "surface energy and work function", "of": {"face": "(0 0 0 1)", "terminations": ["3 Al, with Y at 1.71 Å, Al at 2.28 Å, Y at 2.87 Å, 3 Al at 4.55 Å and Sc at 6.21 Å beneath it as cut", "Y, with Al at 0.55 Å and Sc at 1.11 Å beneath it as cut"]}, "method": {"name": "r²SCAN on a slab", "program": "dft", "known_error": "In our r²SCAN tests, work functions were 0.2 eV too low on average and up to 0.7 (37 faces of 16 crystals), and five elements' mean surface energies within 21% of measurement; compounds' are untested."}, "notes": ["The surface stress is rough: in our test on one face of a metal, it went from 0.8 to 1.9 N/m with the mesh and the thickness.", "The cut breaks 22.9 Y–Al (3.22 Å), 11.4 Al–Al (2.74 Å), 11.4 Sc–Al (3.21 Å) and 3.8 Y–Y (3.39 Å) bonds per nm², for the two new faces together.", "The slab's two sides differ, so its energy and stress are their means, and any pair of numbers is in the order of the terminations.", "The slab is bare and stoichiometric. A learned potential (PET-OMat) chose its cut and starting positions, from which r²SCAN relaxed it, with its middle held. A reconstruction may have been missed, and no other thickness was tried."], "structure": {"cell": {"a": 5.503, "c": 26.989}, "sites": [["Y", "3a", 0, 0, 0], ["Y", "3a", 0, 0, 0.1257], ["Y", "3a", 0, 0, 0.5018], ["Sc", "3a", 0, 0, 0.6255], ["Al", "3a", 0, 0, 0.3129], ["Al", "3a", 0, 0, 0.8134], ["Al", "9b", 0.1672, 0.8328, 0.3955], ["Al", "9b", 0.1665, 0.8335, 0.8976]], "relaxed_in": "r²SCAN", "starting_structure": "a calculated one from the Alexandria database", "slab": {"atoms": 24, "thickness_A": 18.0, "surface_cell": {"a": 5.5, "b": 5.5, "gamma": 120.0}}}, "values": {"mean_surface_energy_J_per_m2": 1.37, "work_function_eV": [4.43, 3.13], "mean_tensile_surface_stress_averaged_over_directions_N_per_m": 1.6, "outer_atoms_move_out_from_slab_middle_A": [{"Al": -0.07}, {"Y": 0.01}]}, "ground_state": {"method": "r²SCAN", "program": "dft", "energy_above_hull_meV_per_atom": 7, "magnetic_order": "none"}, "notes_on_the_results": {"notes": ["Another cut of this face gives 1.37 J/m², as the mean of its two sides."]}, "run_times": {"this_property": ["The learned potential PET-OMat, first guess at the structure, which DFT may not use (12 atoms): 9 s on 4 vCPUs (AMD EPYC).", "The learned potential PET-OMat, screening and relaxations of candidate slabs, 3 runs (at most 112 atoms): from 75 s (1 face) to 3.8 min (12 faces) on 16 vCPUs, summing to 6.3 min.", "r²SCAN relaxation in a fixed cell, 6 runs (cell with vacuum): from 9 s (24 atoms, 49 k-points, 4 steps) to 2.6 min (72 atoms, 16 k-points, 4 steps) on 16 vCPUs, summing to 6.7 min.", "r²SCAN single point, 10 runs: from 10 s (24 atoms, 100 k-points, cell with vacuum) to 2.0 min (72 atoms, 30 k-points, cell with vacuum) on 16 vCPUs, summing to 6.8 min.", "Together these used 5.3 vCPU-hours.", "These runs were for 6 cuts of its faces together."]}}